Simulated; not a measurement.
{"material": "amorphous Hf₉₁Zr₉ oxynitride with 7% N", "nominal_atomic_percent": {"Hf": 31.03, "N": 4.61, "O": 61.29, "Zr": 3.07}, "how_its_cells_were_made": "The learned potential PET-MAD-S 1.6 cooled 6 melts of about 99 atoms (starting temperature 4300 to 4500 K) at 94 to 300 K/ps, with its pressure corrected to DFT's, to 45% of their starting temperature, and then to 300 K in a few ps. VASP, in r²SCAN+rVV10 without spin, then relaxed each glass's atoms and volume at 0 K. Springs kept the hot anions from pairing. So fast a quench leaves more disorder than a real glass has, and the composition may really crystallise or unmix.", "cell": "Number 4 of 6. One cell's values scatter about the glass's.", "atoms_in_the_cell": {"Hf": 31, "N": 4, "O": 62, "Zr": 3}, "structure": {"method": "A learned potential's quench, last relaxed in r²SCAN+rVV10 by our DFT code.", "cubic_cell_side_angstrom": 10.765, "positions_angstrom": {"Hf": [[3.55, 9.8, 1.35], [8.14, 6.7, 4.24], [5.55, 5.84, 9.18], [10.28, 8.33, 6.39], [5.53, 0.41, 6.5], [4.67, 1.21, 3.68], [8.5, 10.36, 8.12], [10.3, 4.59, 0.37], [7.11, 3.53, 5.13], [6.31, 0.32, 0.48], [1.05, 0.26, 3.18], [9.13, 5.24, 7.74], [1.99, 7.64, 3.59], [1.05, 5.4, 6.09], [9.5, 0.26, 0.71], [10.02, 3.13, 3.64], [0.4, 7.88, 1.03], [8.03, 9.95, 3.63], [4.0, 3.71, 6.16], [3.0, 5.41, 0.56], [4.5, 2.21, 9.45], [5.97, 7.18, 1.7], [1.91, 7.34, 8.79], [8.36, 7.75, 9.98], [1.66, 2.99, 8.46], [2.29, 4.19, 3.42], [1.89, 2.32, 0.85], [5.54, 9.17, 8.85], [10.22, 1.64, 6.43], [7.65, 2.76, 8.99], [4.83, 6.64, 6.03]], "N": [[0.53, 4.44, 4.41], [1.71, 9.08, 2.19], [4.65, 10.16, 10.42], [0.77, 0.57, 0.76]], "O": [[2.95, 5.33, 5.12], [8.75, 2.23, 5.0], [9.44, 6.46, 0.29], [3.74, 8.0, 4.84], [6.77, 9.8, 7.25], [3.0, 0.82, 2.39], [10.64, 3.68, 7.19], [5.25, 10.65, 2.22], [1.78, 8.84, 10.23], [3.62, 6.59, 9.7], [4.31, 8.08, 1.97], [6.38, 7.57, 10.51], [2.81, 6.05, 2.54], [3.75, 3.65, 1.88], [9.36, 6.4, 6.05], [5.46, 2.13, 0.58], [8.05, 1.53, 10.57], [5.49, 4.79, 5.16], [7.74, 10.55, 1.74], [7.73, 3.98, 7.09], [3.98, 0.1, 5.2], [6.62, 7.14, 5.3], [9.41, 3.55, 1.74], [1.06, 2.39, 2.71], [0.56, 3.07, 10.14], [9.74, 10.35, 6.51], [9.8, 0.1, 2.91], [5.97, 3.79, 9.46], [3.08, 7.38, 7.19], [0.2, 6.98, 2.74], [1.22, 6.31, 10.62], [5.13, 5.5, 0.58], [0.31, 6.34, 7.94], [7.69, 6.17, 8.83], [7.42, 8.13, 2.79], [1.2, 9.09, 7.69], [9.1, 8.55, 4.69], [1.0, 1.23, 7.76], [9.07, 4.09, 9.52], [9.57, 8.98, 0.53], [8.48, 4.66, 4.19], [1.05, 7.36, 5.45], [4.16, 10.01, 7.59], [1.46, 9.71, 4.74], [6.17, 2.67, 3.33], [9.99, 10.76, 9.47], [6.61, 5.55, 2.64], [4.8, 5.1, 7.49], [6.05, 1.24, 8.59], [1.37, 4.33, 1.37], [8.55, 1.55, 7.68], [7.38, 9.73, 9.8], [3.42, 2.77, 4.41], [9.19, 8.37, 8.22], [3.1, 3.74, 10.06], [6.57, 0.1, 4.67], [2.66, 1.32, 9.88], [5.55, 7.44, 7.88], [0.43, 1.48, 4.78], [2.32, 4.44, 7.31], [5.61, 2.31, 5.93], [3.61, 2.32, 7.66]], "Zr": [[5.72, 3.85, 1.75], [2.78, 9.24, 6.18], [1.2, 10.65, 9.45]]}}, "density": {"method": "The volume that VASP's r²SCAN+rVV10 gave after the learned potential's quench.", "known_error": "It was 4% from the measured density (root mean square) in 45 oxide glasses and dense films.", "g_per_cm3": 9.12}, "thermal_conductivity": {"method": "Calculated by the harmonic theory of Allen and Feldman, in r²SCAN+rVV10 without spin, by our plane-wave PAW DFT code. That relaxed the cell's atoms again at its volume, to 0.003 eV/Å, and found its force constants by perturbation theory, at 500 eV and Γ. They were interpolated to 4×4×4 wavevectors, with the long-ranged forces of the Born charges. A mode's diffusivity sums its couplings to the others by the heat flux, and we gave that sum's delta function a Gaussian's standard deviation of 1.1 meV, which is four spacings of the lower half of the modes. The modes have Bose–Einstein statistics, and the structure is frozen at every temperature. Anharmonicity, the long free paths of sound waves, any electrons' heat and a film's interfaces are left out.", "known_error": "It usually reads low, and it failed its check on films. For about 55 bulk oxide glasses at room temperature, it gave a median 0.8 of the measured value, and 0.65 to 1.1 for eight in ten. About a quarter of those were measured as diffusivities, which we multiplied by our own heat capacities. For 19 oxide and nitride films the median was 0.8 too, but that range was 0.5 to 1.6, and it predicted the changes between one laboratory's films no better than assuming none. In–Zn and In–Ga–Zn oxides read 0.45 to 0.75, and no oxide of Hf or Zr could be checked. Other temperatures are nearly unchecked, and the cold values can be much lower still, as Si₃N₄'s was at 100 K.", "at_300_k_w_per_m_k": 0.86, "along_x_y_and_z_at_300_k_w_per_m_k": [0.838, 0.824, 0.918], "by_temperature_w_per_m_k": {"100 K": 0.426, "150 K": 0.585, "200 K": 0.706, "250 K": 0.795, "300 K": 0.86, "400 K": 0.941, "500 K": 0.986, "600 K": 1.01}}, "dielectric_response": {"method": "Perturbation theory in r²SCAN+rVV10 by our DFT code, on a shifted 2×2×2 mesh, with the ions' part from the harmonic modes at Γ. One soft mode can dominate that part in a cell.", "known_error": "These weren't themselves checked against measurements. In 356 oxide cells both constants were a median 2% above those of a method in VASP, whose static constant erred by about 25% against measured oxides. That one was 1.6 to 1.8 times too high for five of nine films with much La or Zr, and only 0.4 to 0.6 of the four highest measured constants, those of Nb₂O₅, SrTa₂O₆, LaLuO₃ and a bismuth borate.", "electronic_dielectric_constant": 4.59, "static_dielectric_constant": 20.0, "mean_born_charges_e": {"Hf": 4.95, "N": -3.11, "O": -2.52, "Zr": 5.06}}, "notes_on_the_results": {"remarks": ["2 of the 6 melts showed Bragg peaks at first, and ended amorphous only when cooled again, faster."]}, "run_times": ["r²SCAN+rVV10 relaxation, perturbation theory with a field and Allen–Feldman sums in our DFT code (100 atoms): 907 s on 16 vCPUs (AMD EPYC)."]}